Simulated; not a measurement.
{"formula": "In8SbAs7", "space_group": "F-43m", "property": "dilute substitutional solute", "of": {"solute": "Si"}, "method": {"name": "r²SCAN+rVV10 supercell, relaxed in a fixed cell and corrected for its strain", "program": "dft", "known_error": "In pure non-magnetic metals, plain r²SCAN missed 22 measured heats of solution by 0.13 eV on average and up to 0.5, 32 changes of volume by 0.6 Å³ and up to 3.8, with transition metals' the worst, and 18 bindings with a vacancy by 0.07 eV and up to 0.2, and all three heats at saturation were 0.3 to 0.7 eV too high; no compound was checked."}, "notes": ["One atom of Si took the place of one of Sb or In or As in a supercell of 64 atoms that repeats every 12.3 Å, and the atoms were relaxed in the fixed cell. Each of five unlike sites was calculated.", "No site between the atoms was calculated. Each relaxation kept its starting symmetry, so a lower form with less would have been missed. Zero-point motion and the entropy of vibrations are left out.", "An element's sites are numbered in the order in which the structure lists them.", "The values leave out spin–orbit coupling."], "caution": "Some of these results are doubtful; see the notes after them.", "values": {"heat_of_solution_from_its_element_eV": null, "heat_of_solution_at_saturation_eV": null, "change_of_volume_Å3_per_solute_atom": null}, "structure": {"cell": {"a": 12.278}, "sites": [["In", "16e", 0.1295, 0.1295, 0.1295], ["In", "16e", 0.6247, 0.6247, 0.6247], ["Sb", "4a", 0, 0, 0], ["As", "4b", 0.5, 0.5, 0.5], ["As", "24g", 0.5005, 0.25, 0.25]], "relaxed_in": "r²SCAN+rVV10", "starting_structure": "an ordered model of a disordered alloy, made by putting other elements into a structure from the Materials Project or the Crystallography Open Database and relaxing it with the learned potential PET-OMat"}, "ground_state": {"method": "r²SCAN+rVV10", "program": "dft", "energy_above_hull_meV_per_atom": 12, "magnetic_order": "none"}, "notes_on_the_results": {"notes": ["With the Si on In1, a check fails. The electrons or holes that it frees crowd the bands of so small a supercell, which can make its energy far too high. With the Si on In2, a check fails. The electrons or holes that it frees crowd the bands of so small a supercell, which can make its energy far too high. So the numbers below are only as calculated, and none counts as a value.", "Its heat of solution on Sb is 0.82 eV, counted from Si (space group Fd-3m). That is for the growth of the host that favours the solute most, with a chemical potential, counted from the element at 0 K, of −0.40 eV for Sb, in equilibrium with elemental In and solid InAs from the Materials Project. It would be 0.87 eV on In1, 0.94 eV on As1, 0.96 eV on As2 and 1.22 eV on In2, in the growth that favours each. So those differences aren't site preferences. In a growth in which the host is poorest in Sb, the Si prefers the site of Sb to that of As1 by 0.12 eV. In a growth in which the host is poorest in In, the Si prefers the site of In1 to that of Sb by 0.35 eV. In a growth in which the host is poorest in As, the Si prefers the site of Sb to that of As1 by 0.12 eV. None of the compounds of Si that were calculated would form first in that growth, so the heat at saturation is the same. The higher that is, the less dissolves.", "Relaxing moves the nearest atoms: 4 In by 0.21 Å inwards on average. By the cell's stress and the host's bulk modulus, each atom of Si would shrink the crystal by 14.5 Å³, or 50% of a mean atom's volume. For the fixed cell's strain, 0.01 eV has been taken off its energy there. No moment was put on the solute.", "Only the neutral solute was calculated. The host's bands only touch or overlap slightly, so the real crystal may have a gap, and a charged solute may then cost less.", "The remaining notes are on the crystal's structure and ground state.", "The ground state's bands, in r²SCAN+rVV10, touch or overlap only slightly, and that functional can close a real gap."]}, "run_times": {"this_property": ["Choice of a supercell: 2 s on 16 vCPUs (AMD EPYC).", "r²SCAN+rVV10 single point, 8 runs: from 17 s (16 atoms, 500 k-points) to 4.4 min (64 atoms, 5×5×5 k-mesh) on 16 vCPUs (AMD EPYC), summing to 14 min.", "r²SCAN+rVV10 relaxation in a fixed cell, 10 runs (64 atoms, 3×3×3 k-mesh): from 45 s to 2.0 min (both of those: 5 steps) on 16 vCPUs (AMD EPYC), summing to 13 min.", "Together these used 7.3 vCPU-hours.", "Its runs, timed or not, include those on the perfect crystal, but not any shared ones behind its elements' energies and its competing phases."]}}